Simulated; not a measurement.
{"formula": "La6P2TeS3", "space_group": "C2/m", "property": "Bader charges", "method": {"name": "r²SCAN+rVV10, with Bader's analysis of the density", "program": "our DFT code", "known_error": "In our tests on over 100 crystals, our DFT code's and VASP's mean charges of an element differed by 0.01 e in the median, and by about 0.3 e at most, in perchlorates, where our DFT code's match a calculation with all the electrons."}, "notes": ["Sites are numbered by element in the order of the structure's list, and are given only where an element's atoms differ by 0.05 e or more.", "A Bader charge is not an oxidation state: in a salt it's usually smaller, and in an alloy it also counts how the atoms share the space.", "Our own script averages the atoms' charges, and gives any maximum of the density on a bond between two like atoms of a non-metal or metalloid to those atoms.", "Electrons between the atoms, as in an electride, count as an atom's unless the density has a maximum there.", "The values leave out spin–orbit coupling."], "values": {"mean_charges_e": {"La": 1.61, "P": -1.86, "Te": -1.35, "S": -1.52}, "charges_of_unlike_sites_e": {"La1": 1.61, "La2": 1.63, "La3": 1.58, "S1": -1.55, "S2": -1.5}, "mean_basin_volumes_Å3": {"La": 22.9, "P": 32.3, "Te": 38.5, "S": 29.4}}, "structure": {"cell": {"a": 18.512, "b": 4.259, "c": 8.547, "beta": 102.62}, "sites": [["La", "4i", 0.1683, 0, 0.5803], ["La", "4i", 0.1751, 0, 0.0956], ["La", "4i", 0.4971, 0, 0.7263], ["P", "4i", 0.3327, 0, 0.666], ["Te", "2a", 0, 0, 0], ["S", "2c", 0, 0, 0.5], ["S", "4i", 0.3365, 0, 0.1658]], "relaxed_in": "r²SCAN+rVV10", "starting_structure": "a calculated one from the Alexandria database"}, "ground_state": {"method": "r²SCAN+rVV10", "program": "our DFT code", "energy_above_hull_meV_per_atom": 35, "magnetic_order": "none"}, "run_times": {"this_property": ["Our DFT code, r²SCAN+rVV10 single point with Bader charges (12 atoms, 288 k-points): 23 s on 16 vCPUs (AMD EPYC)."]}}